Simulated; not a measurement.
{"formula": "Na3Ac2BiS6", "space_group": "C2/m", "property": "Bader charges", "method": {"name": "r²SCAN+rVV10, with Bader's analysis of the density", "program": "our DFT code", "known_error": "In our tests on over 100 crystals, our DFT code's and VASP's mean charges of an element differed by 0.01 e in the median, and by about 0.3 e at most, in perchlorates, where our DFT code's match a calculation with all the electrons."}, "notes": ["A Bader charge is not an oxidation state: in a salt it's usually smaller, and in an alloy it also counts how the atoms share the space.", "Our own script averages the atoms' charges, and gives any maximum of the density on a bond between two like atoms of a non-metal or metalloid to those atoms.", "The values leave out spin–orbit coupling.", "The remaining notes are on the crystal's structure and ground state.", "Without spin–orbit coupling, the gap in r²SCAN+rVV10 of a compound of Pb, Bi or Po can be far wider than the real one, as it is in PbTe and Bi₂Te₃.", "With spin–orbit coupling a gap in r²SCAN+rVV10 is usually too narrow, so it needn't be nearer the real one than the gap without."], "values": {"mean_charges_e": {"Na": 0.86, "Bi": 1.36, "Ac": 2.04, "S": -1.34}, "mean_basin_volumes_Å3": {"Na": 9.7, "Bi": 22.2, "Ac": 24.5, "S": 34.8}}, "structure": {"cell": {"a": 7.339, "b": 12.72, "c": 7.061, "beta": 110.12}, "sites": [["Na", "2a", 0, 0, 0], ["Na", "4g", 0, 0.3401, 0], ["Bi", "2d", 0, 0.5, 0.5], ["Ac", "4h", 0, 0.1673, 0.5], ["S", "4i", 0.2588, 0, 0.741], ["S", "8j", 0.2418, 0.3398, 0.7457]], "relaxed_in": "r²SCAN+rVV10", "starting_structure": "a calculated one from the Alexandria database"}, "ground_state": {"method": "r²SCAN+rVV10", "program": "our DFT code", "energy_above_hull_meV_per_atom": 5, "magnetic_order": "none"}, "run_times": {"this_property": ["Our DFT code, r²SCAN+rVV10 single point with Bader charges (12 atoms, 135 k-points): 10 s on 16 vCPUs (Intel Xeon)."]}}